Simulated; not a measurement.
{"formula": "BaPdAl", "space_group": "P4/nmm", "property": "relaxed structure and formation energy", "method": {"name": "r²SCAN+rVV10", "program": "dft", "known_error": "On layered crystals in our tests, it missed measured formation enthalpies by 0.08 eV per atom and volumes by 1.9% on average. Its competing phases and elements may have used any of our builds. Put on one zero, their energies agreed within 0.13 meV per atom in nine of ten, but about one magnetic run in fifty ended in another state."}, "notes": ["The hull is built from a list of measured and predicted phases of these elements, in the same method. Most of those were relaxed by a learned potential and then loosely by DFT, which in a few left the potential's cell as it was.", "In our tests the cohesive energies of 22 transition metals missed by 0.4 eV per atom on average, and a compound carries its elements' errors in proportion.", "The states at the Fermi level are averaged over about 0.1 eV.", "The formation energy is relative to bcc Ba, fcc Pd (ferromagnetic in r²SCAN+rVV10, unlike the real metal; the moments lower that metal by about 10 meV per Pd atom) and fcc Al."], "caution": "Some of these results are doubtful; see the notes after them.", "values": {"formation_energy_eV_per_atom": -0.592, "energy_above_hull_meV_per_atom": 34, "cohesive_energy_eV_per_atom": 4.06, "band_gap_eV": 0.0, "states_at_fermi_level_per_eV_per_atom": 0.62, "unenhanced_sommerfeld_coefficient_mJ_per_K2_per_mol_of_atoms": 1.46, "density_g_per_cm3": 5.49, "volume_Å3_per_atom": 27.31, "magnetic_order": "none", "dimensions_of_bonding": 2, "is_polar": false, "nearest_neighbours_Å": {"Pd–Al": 2.54, "Ba–Pd": 3.37}, "neighbours": {"Ba": "4 Pd at 3.37 Å, 4 Al at 3.57 Å and 4 Ba at 4.27 Å [1 more Pd at 4.23 Å]", "Pd": "4 Al at 2.54 Å and 4 Ba at 3.37 Å", "Al": "4 Pd at 2.54 Å, 4 Al at 3.02 Å and 4 Ba at 3.57 Å"}, "lowest_mixture_of_other_formulas": [{"formula": "BaPd2Al3", "space_group": "Cmcm", "share_of_atoms": 0.667, "formation_energy_eV_per_atom": -0.733, "structure_is_from": "OQMD"}, {"formula": "Ba2Pd", "space_group": "R3m", "share_of_atoms": 0.333, "formation_energy_eV_per_atom": -0.415, "structure_is_from": "OQMD"}], "energy_above_that_mixture_meV_per_atom": 34}, "structure": {"origin_choice": 2, "cell": {"a": 4.273, "c": 8.974}, "sites": [["Ba", "2c", 0.25, 0.25, 0.3187], ["Pd", "2c", 0.25, 0.25, 0.8473], ["Al", "2a", 0.75, 0.25, 0]], "relaxed_in": "r²SCAN+rVV10", "before_relaxation": {"source": "a calculated one from the Alexandria database", "space_group": "P4/nmm", "origin_choice": 2, "cell": {"a": 4.334, "c": 9.22}, "sites": [["Ba", "2c", 0.25, 0.25, 0.3118], ["Pd", "2c", 0.25, 0.25, 0.852], ["Al", "2a", 0.75, 0.25, 0]]}}, "notes_on_the_results": {"notes": ["DFT reaches this structure both by itself and after a learned potential has taken the relaxation's first steps. No distortion of lower symmetry was looked for, except any that an order of spins or orbitals brings, so the crystal may be unstable against one.", "The strongest bonds, judged by their lengths, form layers, and the shortest contact between those is Ba–Ba at 4.44 Å.", "Another structure of this formula, one built by analogy with a form of BaPdGa, in space group P2_13, lies 28 meV per atom below the crystal. That structure has a formation energy of −0.621 eV per atom and 27.3 Å³ per atom, and is listed with 12 atoms in its primitive cell. On its own mesh of k-points, that structure's gap is zero in r²SCAN+rVV10.", "No lower state came from starting with parallel or opposed spins.", "The Ba–Ba contact of 4.44 Å isn't counted as a bond, but is at most 5% longer than the bonds in Ba metal, so the crystal's bonding may well be three-dimensional after all."]}, "run_times": {"relaxation_and_ground_state": ["The learned potential PET-MAD, first guess at the structure, which DFT may not use (6 atoms): 14 s on 4 vCPUs (AMD EPYC).", "r²SCAN+rVV10 single point, 11 runs: from 6 s (6 atoms, 192 k-points, light settings) to 20 s (12 atoms, 98 k-points, spin-polarised, light settings) on 4 vCPUs (AMD EPYC), summing to 2.0 min.", "r²SCAN+rVV10 single point, 2 runs (12 atoms, 96 k-points, spin-polarised, light settings): 9 to 18 s each on 16 vCPUs (AMD EPYC).", "r²SCAN+rVV10 relaxation, 4 runs (6 atoms): from 8 s (216 k-points, 2 steps) to 26 s (72 k-points, spin-polarised, 8 steps) on 4 vCPUs (AMD EPYC), summing to 73 s.", "r²SCAN+rVV10 single point with band energies (6 atoms, 294 k-points, bands at 144 k-points): 5 s on 16 vCPUs (AMD EPYC).", "Together these used 22 vCPU-minutes."]}}